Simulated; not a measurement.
{"formula": "LaCo3", "space_group": "R-3m", "property": "electric field gradients and quadrupole couplings", "method": {"name": "r²SCAN", "program": "dft", "known_error": "In our tests on 74 crystals, none a known magnet or with a U, 83 quadrupole couplings lay typically 10% from the measured ones, but small ones can be far off, and in four salts with nearly degenerate d orbitals Fe's Mössbauer splittings were mostly 1.6 to 3 times too large."}, "notes": ["The gradients are for atoms at rest. Vzz is the tensor's principal value of largest size. A coupling is the size of eQVzz/h, for the isotope's tabulated quadrupole moment Q (Stone, IAEA, INDC(NDS)-0833, 2021). A site's number counts its element's sites in the structure's order.", "The gradients are those of the magnetic state, whose order, uneven filling of the orbitals or slight distortion can give a site a gradient or an asymmetry that the structure's symmetry forbids. Where it makes a site's atoms differ, the largest is given. An NQR line leaves out the hyperfine field of that order, which would split it.", "The remaining notes are on the crystal's structure and ground state.", "r²SCAN can give a metal moments that are too large, or that the real one lacks, and can choose the wrong order."], "caution": "Some of these results are doubtful; see the notes after them.", "structure": {"cell": {"a": 4.073, "c": 15.129}, "sites": [["La", "3a", 0, 0, 0], ["Co", "3b", 0, 0, 0.5], ["Co", "6c", 0, 0, 0.1865]], "relaxed_in": "r²SCAN", "starting_structure": "a calculated one from the Alexandria database"}, "values": {"sites": {"La": {"Vzz_1e21_V_per_m2": -15.7, "asymmetry": 0.0, "isotope": "139La", "quadrupole_coupling_size_MHz": 78.2, "highest_NQR_line_MHz": 16.8}, "Co1": {"Vzz_1e21_V_per_m2": 7.4, "asymmetry": 0.0, "Vzz_axis": "along c", "isotope": "59Co", "quadrupole_coupling_size_MHz": 75.1, "highest_NQR_line_MHz": 16.1}, "Co2": {"Vzz_1e21_V_per_m2": 7.69, "asymmetry": 0.0, "Vzz_axis": "along c", "isotope": "59Co", "quadrupole_coupling_size_MHz": 78.1, "highest_NQR_line_MHz": 16.7}}}, "ground_state": {"method": "r²SCAN", "program": "dft", "energy_above_hull_meV_per_atom": 0, "magnetic_order": "antiferromagnetic"}, "notes_on_the_results": {"notes": ["By Löwdin's projections, Co1's d orbitals hold 7.73 electrons, and dxy + dx²−y² − (dxz + dyz)/2 − dz² is −0.03, with z along the axis of Vzz; Co2's d orbitals hold 7.77 electrons, and dxy + dx²−y² − (dxz + dyz)/2 − dz² is −0.04, with z along the axis of Vzz. These counts move charge from anions to cations, so they compare only between sites with like neighbours, and to about 0.03 electron. A positive imbalance makes Vzz more positive, but uneven p orbitals, which aren't counted, often outweigh it.", "At La, a coarser mesh of k-points may change the gradient by up to a quarter, or by 0.04 × 10²¹ V/m² where it is small.", "The remaining notes are on the crystal's structure and ground state.", "Learned potentials relaxed some other structures of this formula and put them higher, and DFT didn't calculate them, so one may still be lower."]}, "run_times": {"this_property": ["r²SCAN single point with electric field gradients, 2 runs (8 atoms, spin-polarised): 31 s (1,728 k-points) and 51 s (3,200 k-points) on 16 vCPUs (AMD EPYC).", "r²SCAN single point (8 atoms, 2,000 k-points, spin-polarised): 41 s on 16 vCPUs (AMD EPYC).", "Together these used 33 vCPU-minutes."]}}